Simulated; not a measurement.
{"formula": "SrMg9Pd3", "space_group": "C2/m", "property": "Bader charges", "method": {"name": "r²SCAN, with Bader's analysis of the density", "program": "our DFT code", "known_error": "In our tests on over 100 crystals, our DFT code's and VASP's mean charges of an element differed by 0.01 e in the median, and by about 0.3 e at most, in perchlorates, where our DFT code's match a calculation with all the electrons."}, "notes": ["Sites are numbered by element in the order of the structure's list, and are given only where an element's atoms differ by 0.05 e or more.", "A Bader charge is not an oxidation state: in a salt it's usually smaller, and in an alloy it also counts how the atoms share the space.", "Our own script averages the atoms' charges, and gives any maximum of the density on a bond between two like atoms of a non-metal or metalloid to those atoms.", "Electrons between the atoms, as in an electride, count as an atom's unless the density has a maximum there."], "structure": {"cell": {"a": 5.644, "b": 14.15, "c": 7.286, "beta": 111.63}, "sites": [["Sr", "2a", 0, 0, 0], ["Mg", "2c", 0, 0, 0.5], ["Mg", "8j", 0.0931, 0.3848, 0.2178], ["Mg", "8j", 0.1624, 0.179, 0.3284], ["Pd", "2d", 0, 0.5, 0.5], ["Pd", "4e", 0.25, 0.25, 0]], "relaxed_in": "r²SCAN", "starting_structure": "a calculated one from the Alexandria database"}, "values": {"mean_charges_e": {"Sr": 1.25, "Mg": 1.1, "Pd": -3.71}, "charges_of_unlike_sites_e": {"Mg1": 0.89, "Mg2": 1.17, "Mg3": 1.08, "Pd1": -4.97, "Pd2": -3.08}, "mean_basin_volumes_Å3": {"Sr": 20.9, "Mg": 11.3, "Pd": 49.2}}, "ground_state": {"method": "r²SCAN", "program": "our DFT code", "energy_above_hull_meV_per_atom": 41, "magnetic_order": "none"}, "run_times": {"this_property": ["Our DFT code, r²SCAN single point with Bader charges (13 atoms, 375 k-points): 23 s on 16 vCPUs (AMD EPYC)."]}}